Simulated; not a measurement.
{"film": "amorphous In–Ga oxide (In:Ga = 3:1)", "defect": "an oxygen vacancy", "method": "Plane-wave PAW DFT in VASP 6.6.1, with the potentials In_d, Ga_d_GW, Zn, O and H, at 450 eV, in a periodic amorphous cell of about 72 metal atoms, made self-consistent at the one k-point (¼, ¼, ¼). Each run begins with a rough one in PBEsol, which in a charged cell gives a BRMIX warning, as it starts from neutral atoms. Every run is a single point at a structure that r²SCAN relaxed in our DFT code, in a cell that a learned potential had quenched. A defect's structure is a minimum from a search about one site. It needn't be the lowest there, nor its charge the stable one. The cell has one defect for about 100 O, and a uniform background cancels any charge. Its O are matched to the perfect film's by the least movement, which also names any vacant site, and a distance from the defect is from the nearest of that site and its H. r²SCAN and LAK are meta-GGAs, and HSE06 is a screened hybrid. A quadrupole coupling, as NMR sees it, is C_Q = eQV_zz/h, where V_zz is the largest principal value in size of the electric field gradient at the nucleus, with the atoms at rest and no spin. η is that tensor's asymmetry, from 0 to 1, and near 1 the sign of C_Q means little. Q is 2.85783 for ²H, −25.58 for ¹⁷O, 772 for ¹¹⁵In, 107 for ⁷¹Ga and 122 for ⁶⁷Zn, in mb (Pyykkö, Mol. Phys. 116, 1328, 2018), the last good to 8%. The cores are frozen, so their polarisation is left out. The atoms described are any H, any hydroxyl's O, the nearest metal to any H on metal and, where electrons are trapped, the nearby metal or pair of metals whose spheres gain most s electrons in r²SCAN. Beside an H, those must also match the metals that hold the electrons in our DFT code. If that leaves no O or no metal, the most changed one is added, which is that within 4 Å whose 1s level the defect moves most, up or down. In, Ga and Zn count as bonded to O within 2.65, 2.35 and 2.5 Å, and to H within 2.45, 2.2 and 2.25, and H to O within 1.3.", "film's_making": "The film is modelled by 8 cubic, periodic and stoichiometric cells of 180 atoms, with no surface and no hydrogen of their own. A learned potential cooled each from a melt, at 10 K/ps from 1,900 to 700 K, at no pressure. r²SCAN relaxed the cells to zero pressure, though a cube keeps a shear stress of about 1 GPa, and aged them: it put a vacancy (neutral, and +2) or a proton at each O, or a hydride beside each metal atom, relaxed, undid that and relaxed again, and kept any form that was over 0.04 eV lower with no O–O or metal–metal bond. A wider search can still find lower ones. A sputtered or ALD film isn't made so, and its structure may differ.", "known_errors": "Against PySCF's r²SCAN with all electrons in 11 small molecules, the gradients at In, Ga and Zn were on average 10 to 12% too small with the usual potentials, and 2 to 4% with semicore ones, which free the next s and p shells. With either they were about 4% too small at O, and 3% too large at H. In four cells of amorphous InGaZnO₄, semicore potentials raised In's by 10%, Ga's by 9% and Zn's by 4%. No value here is corrected for that. In five defects' cells with the usual potentials, a cutoff of 600 eV or four k-points moved an element's in r²SCAN by under 1% on average. No larger cell was tried, and no second code has repeated a film.", "lab_check": "Against seven measured couplings of Zn, Ga and O in crystalline oxides and hydroxides, r²SCAN's median miss was 20%, which misses our bar of 15%, LAK's 20% and HSE06's 18%. r²SCAN's were 20 to 26% too small at three Ga, 43% at the one Zn, and up to 17% too large at three O. With semicore potentials, which we tried afterwards, its median miss was 18%. We found none at In or H, or in a film.", "series": "Quadrupole couplings: oxygen vacancies in amorphous In–Ga oxide (In:Ga = 3:1)", "cell": {"name": "cell 8, site 176", "atoms_with_no_defect": "In54 Ga18 O108", "side_Å": 13.25, "film's_density_g/cm³": 6.51}, "charge": "+2", "metals_about_the_vacant_site_in_the_perfect_film": "In4", "atoms_within_4_Å_of_the_defect_or_described_below,_by_their_numbers_in_this_cell,_xyz_in_Å": "the vacant site: 0.00 0.00 0.00; O 146: -2.37 -0.51 0.41; O 133: 1.64 -1.74 -0.73; In 14: -1.17 -2.00 0.96; In 6: 1.79 1.74 0.85; In 32: -1.76 1.15 1.65; In 8: 1.39 -0.47 -2.33; O 151: -0.25 0.93 -2.68; O 118: 0.59 2.77 -0.50; O 173: 0.28 1.68 2.33; O 174: 2.79 0.49 -0.62; Ga 66: -0.88 2.28 -1.56; O 141: -2.12 1.99 -0.21; O 138: -0.93 -0.74 2.68; O 172: 2.37 -0.12 1.84; Ga 59: 3.15 -1.20 0.38; In 27: 0.96 -0.28 3.32; O 73: -1.11 -3.19 -0.98; O 158: 0.23 -3.53 1.20; O 147: 0.02 -1.71 -3.51; In 53: 1.04 -3.69 -0.86", "nuclei": [{"nucleus": "¹⁷O of atom 141", "is": "the most changed O within 4 Å", "neighbours_(and_how_many_O_each_metal_has)": "Ga at 1.86 Å (4 O), In at 2.07 Å (6 O), In at 2.09 Å (6 O)", "from_the_defect_Å": 2.92, "in_the_perfect_film": "Ga at 1.90 Å (4 O), In at 2.08 Å (7 O), In at 2.16 Å (6 O), In at 2.39 Å (6 O)", "moved_from_there_Å": 0.39, "in_the_perfect_film_in_r²SCAN": {"C_Q_MHz": 2.44, "η": 0.8}, "C_Q_MHz": {"r²SCAN": 4.65, "LAK": 4.35, "HSE06": 4.87}, "η": {"r²SCAN": 0.34, "LAK": 0.39, "HSE06": 0.3}}, {"nucleus": "¹¹⁵In of atom 6", "is": "the most changed metal within 4 Å", "neighbours": "O at 2.05, 2.08, 2.12, 2.17 and 2.18 Å; nearest metal In at 3.25 Å", "from_the_defect_Å": 2.64, "in_the_perfect_film": "O at 2.11, 2.13, 2.14, 2.14, 2.21 and 2.31 Å; nearest metal In at 3.18 Å", "moved_from_there_Å": 0.35, "in_the_perfect_film_in_r²SCAN": {"C_Q_MHz": 127, "η": 0.35}, "C_Q_MHz": {"r²SCAN": 158, "LAK": 156, "HSE06": -166}, "η": {"r²SCAN": 0.97, "LAK": 0.98, "HSE06": 0.98}}], "other_atoms_within_4_Å": {"columns": "the atom (and its neighbours), its distance from the defect in Å, C_Q in MHz in the perfect film in r²SCAN, the same here in r²SCAN, LAK and HSE06, and η here in r²SCAN", "rows": ["O 146 (In3, was In3Ga) 2.46 2.83 5.46 5.01 5.77 0.78", "O 133 (In2Ga) 2.50 4.00 3.74 3.32 4.06 0.16", "In 14 (5 O, was 6 O) 2.51 -154 -366 -364 -390 0.66", "In 32 (6 O, was 7 O) 2.67 -136 186 183 195 0.18", "In 8 (6 O) 2.76 -213 271 267 285 0.97", "O 151 (In3Ga) 2.85 -2.62 2.89 2.71 3.01 0.91", "O 118 (In2Ga) 2.88 5.07 6.02 5.61 6.26 0.53", "O 173 (In3Ga) 2.88 -2.98 -3.07 -3.03 -3.11 0.95", "O 174 (In2Ga2) 2.90 3.64 2.70 2.55 2.81 0.11", "Ga 66 (4 O) 2.90 21.5 24.0 23.9 24.6 0.17", "O 138 (In4) 2.94 2.49 2.56 2.40 2.68 0.58", "O 172 (In3Ga) 3.00 2.32 1.44 1.39 1.48 0.64", "Ga 59 (6 O) 3.39 20.0 12.1 12.1 12.6 0.43", "In 27 (5 O) 3.47 -115 -144 -144 -152 0.27", "O 73 (In4) 3.51 3.03 3.32 3.11 -3.52 0.99", "O 158 (In4) 3.73 1.22 2.29 2.20 2.35 0.53", "O 147 (In4) 3.90 2.60 2.70 2.46 2.96 0.56", "In 53 (6 O) 3.92 184 159 157 167 0.76"]}, "run_times": ["r²SCAN ground state, with core levels and field gradients, in VASP, 2 runs (179 to 180 atoms): 496 to 770 s each on 16 vCPUs (AMD EPYC).", "LAK ground state, with core levels and field gradients, in VASP (179 atoms): 1,109 s on 16 vCPUs (AMD EPYC).", "HSE06 ground state, with core levels and field gradients, in VASP (179 atoms): 3,261 s on 16 vCPUs (Intel Xeon)."]}